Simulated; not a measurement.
{"step": "Al(N(CH3)2)2(CH3)* → Al(N(CH3)2)2* + CH3*", "face": "D0₂₃-ZrAl₃(110)", "about": "Part of a network of reactions for the thermal atomic layer deposition of ZrAl3 on itself. The slab was cut from the crystal at rev-vdW-DF2's lattice (a = 4.007, c = 17.296 Å), and is 8.6 Å thick, with its lowest 57% of atoms held and Al outermost. In rev-vdW-DF2 it had the lowest surface energy of 26 endings of 5 low-index faces that aren't polar, each in its smallest cell, at chemical potentials midway between those of the film's equilibria with its two neighbouring solids. In rev-vdW-DF2's tests of this slab with Cl, CO and an adatom, a finer k-mesh than the energies' moved an energy of adsorption by up to 0.03 eV (1.9%), a wider cell (where the site was the same) by 0.01 eV (0.7%), and more held layers by 0.05 eV (3.6%), where the percentages are of those energies' mean size. The film is taken to be this form of the crystal, though it may grow in another, or be amorphous.", "method": "Plane-wave PAW DFT in our DFT code. rev-vdW-DF2 made the structures and vibrations, from starts that learned potentials proposed, and r²SCAN+rVV10, optB88-vdW and RPBE are single points on those structures. optB88-vdW is close kin to rev-vdW-DF2, so their agreement shows little, and RPBE has no dispersion, so it binds large fragments too weakly. A star marks what is adsorbed. Each fragment is alone in its cell on a clean face, where a film that grows is crowded and rough. Energies are electronic, with no zero-point energy unless they say so. The slab is Al66Zr18, with its lowest 48 atoms held, in a cell of 1.47 nm² by 25 Å, with a dipole correction. Its k-mesh is 2×2 shifted for structures and 3×3 shifted for energies, which are extrapolated from a Gaussian smearing of 0.2 eV. Each energy had a search for lower electronic states. rev-vdW-DF2's also tested for a magnet, and the other methods have spin only where it found one. Wavenumbers are with the slab held still, so by the reduced mass the stretch of a bond to one of its atoms is too low, by up to about half where that atom is much the lighter. Reactants and products are each at their lowest found, and apart, from runs that aren't among those timed here. Free molecules and solids were relaxed in rev-vdW-DF2 too, in cells and meshes of their own, and each method has one cutoff for them and the slab. Atoms count as bonded within 1.22 times the sum of their covalent radii plus 0.1 Å, and hollows of different stacking aren't told apart.", "search": "The learned potential PET-MAD began 18 scans and 40 guesses with the bonds half made, and refined the lowest, which it also tried at 24 other places. Another learned potential climbed from 32 copies of the lowest tops. DFT tried 2 of the lowest paths, and a lower one may exist. Moves between sites and conformers are taken to be faster than the step. One calculator jumped between all these structures, which is the likely cause of any warning on its trajectory's energy.", "known_errors": ["Against 15 barriers of small molecules on Ru, Rh, Ir and NiAl, derived from measurements (three are those of functionals that match molecular beams, one of them RPBE), the mean absolute error was 0.41 eV (46% of the mean size) in rev-vdW-DF2, 0.50 (55%) in r²SCAN+rVV10, 0.35 (39%) in optB88-vdW and 0.16 (18%) in RPBE. On average rev-vdW-DF2 put the 7 from the gas 0.56 eV (77%) too low, the 5 splittings on the surface 0.29 eV (31%) too low and the 3 recombinations 0.28 eV (22%) too high. In rev-vdW-DF2, 29 differences between them of over 0.2 eV (0.87 on average) were 58% off, and 86% had the right sign. So rev-vdW-DF2 missed our pass mark (0.2 eV and 25%, with differences under 50% off and 85% right in sign). RPBE met it. Trends between faces are barely tested. No measured case had a halogen, a precursor or a large ligand, or was on Mo or a silicide.", "In all 26 whole reactions that were checked against tabulated enthalpies (of metal halides, carbonyls and RuO₄), all four methods put the way from the gaseous precursor to the film too far uphill, by a mean 1.6 to 1.9 eV a molecule (47% to 57% of the mean size). Their spread doesn't show this error, and how it's shared among the steps is unknown.", "A random 162 steps were searched again on PET-MAD alone, about three times as hard and from another seed. In rev-vdW-DF2 its top was over 0.1 eV lower (about 14% of a typical barrier) in 24, and that much higher in 11. Only 10 of the lower ones were converged saddles that lead to the products, and those were at most 0.5 eV lower.", "As a test of the program alone, VASP made r²SCAN+rVV10 single points on the same structures for 1099 steps of smaller fragments without spin. Its barriers differed from our DFT code's by a mean 0.004 eV (0.6% of their mean size), and by at most 0.03."], "outcome": "In DFT a rough band between a minimum of the reactants and one of the products showed no saddle above both, so the top is the highest minimum on it.", "top_above_the_reactants_eV": {"rev-vdW-DF2": 0.5, "r²SCAN+rVV10": 0.52, "optB88-vdW": 0.58, "RPBE": 0.43, "range": "0.15 eV, 30% of their mean size (0.08 eV without RPBE)"}, "top_above_the_free_molecule_eV": {"rev-vdW-DF2": -2.31, "r²SCAN+rVV10": -2.49, "optB88-vdW": -2.25, "RPBE": -0.88, "range": "1.61 eV, 81% of their mean size (0.24 eV without RPBE)", "signs": "agree"}, "reaction_energy_eV": {"rev-vdW-DF2": 0.27, "r²SCAN+rVV10": 0.35, "optB88-vdW": 0.31, "RPBE": 0.04, "range": "0.31 eV, 128% of their mean size (0.08 eV without RPBE)", "signs": "agree"}, "rates": {"about": "By transition-state theory, at kT/h over the highest in free energy of the top and the two sides, with no tunnelling, diffusion or count of equivalent paths. Where two fragments meet, a constant is per site, and is to be multiplied by both coverages. The adsorbate's atoms vibrate harmonically on a rigid slab, with imaginary modes and those under 50 cm⁻¹ raised to that, which understates the entropy of what is loosely bound.", "°C": [200, 300, 400], "forward": {"rev-vdW-DF2_zero_point_change_to_the_top_eV": -0.06, "rev-vdW-DF2_prefactor_over_the_top_at_300_°C_per_s": "4.9e+13", "log10_rate_constant_per_s": {"rev-vdW-DF2": [8.8, 9.7, 10.4], "r²SCAN+rVV10": [8.6, 9.6, 10.4], "optB88-vdW": [7.9, 9.1, 9.9], "RPBE": [9.6, 10.4, 11.0], "range": [1.7, 1.3, 1.1], "range_without_RPBE": [0.9, 0.6, 0.5]}}, "backward": {"rev-vdW-DF2_zero_point_change_to_the_top_eV": 0.0, "rev-vdW-DF2_prefactor_over_the_top_at_300_°C_per_s": "2.3e+12", "log10_rate_constant_per_s": {"rev-vdW-DF2": [9.9, 10.4, 10.7], "r²SCAN+rVV10": [10.6, 11.0, 11.2], "optB88-vdW": [9.5, 10.0, 10.4], "RPBE": [8.1, 8.9, 9.5], "range": [2.5, 2.1, 1.7], "range_without_RPBE": [1.1, 1.0, 0.8]}}, "from_the_gas": {"about": "Of an ideal gas that is trapped at every collision, and then either leaves or takes this step, on 15 sites a nm².", "collisions_per_site_and_s_at_10_Pa": [7100.0, 6400.0, 5900.0], "log10_chance_per_collision": {"rev-vdW-DF2": [0.0, 0.0, 0.0], "r²SCAN+rVV10": [0.0, 0.0, 0.0], "optB88-vdW": [0.0, 0.0, 0.0], "RPBE": [0.0, -0.1, -0.4], "range": [0.0, 0.1, 0.4], "range_without_RPBE": [0.0, 0.0, 0.0]}}}, "in_rev-vdW-DF2": {"apart": {"Al(N(CH3)2)2(CH3)*": "Al to 2 Al and 1 Zr; N to 1 Al (×2)", "Al(N(CH3)2)2*": "Al to 4 Al and 1 Zr; N to 1 Al (×2)", "CH3*": "C to 1 Al"}, "along_the_path": {"before": {"eV_against_the_top_on_the_structures_mesh": -0.16, "parting_Al1–C2_Å": 2.04, "bonded": "Al to 3 Al and 1 Zr; N to 1 Al (×2)"}, "top": {"eV_against_the_top_on_the_structures_mesh": 0.0, "parting_Al1–C2_Å": 3.81, "bonded": "Al to 4 Al and 1 Zr; C to 2 Al; N to 1 Al (×2)"}, "after": {"eV_against_the_top_on_the_structures_mesh": 0.0, "parting_Al1–C2_Å": 3.81, "bonded": "Al to 4 Al and 1 Zr; C to 2 Al; N to 1 Al (×2)"}}, "at_the_top": {"bonds_to_the_slab_Å": {"Al1–Zr(s)": [2.67], "Al1–Al(s)": [2.79, 2.8, 2.87, 2.98], "C2–Al(s)": [2.15, 2.39], "N10–Al(s)": [2.15], "N19–Al(s)": [2.12]}, "own_bonds_Å": {"Al1–N10": 1.96, "C6–N10": 1.48, "N10–C11": 1.48, "Al1–N19": 1.96, "C15–N19": 1.48, "N19–C20": 1.48}, "bader_charge_e": -1.6, "bader_charges_e": {"Al1": 1.03, "C2": -0.8, "C6": 0.3, "N10": -1.48, "C11": 0.28, "C15": 0.29, "N19": -1.49, "C20": 0.29}, "work_function_eV": {"clean": 4.21, "with_it": 3.27}, "d_band_centre_of_the_bonded_atoms_when_clean_eV": 1.24, "largest_move_of_a_slab_atom_Å": 0.22, "wavenumbers_cm-1": "79 85 96 100 117 134 140 149 181 188 192 205 235 241 256 258 278 292 342 351 364 391 414 497 520 533 614 883 886 1018 1019 1073 1074 1093 1094 1132 1135 1202 1203 1204 1346 1381 1383 1397 1407 1409 1416 1420 1433 1437 1439 1442 1451 1455 2765 2882 2883 2887 2890 2932 2936 2940 2942 2948 2964 2978 2999 3009 3019", "structure_Å": "Al1 0.00 0.00 1.12; C2 -3.75 -0.21 1.75; H3 -4.38 0.63 2.07; H4 -2.93 -0.35 2.47; H5 -4.38 -1.12 1.97; C6 -1.11 1.93 3.12; H7 -0.93 1.34 4.03; H8 -2.11 1.69 2.72; H9 -1.12 3.00 3.41; N10 -0.08 1.70 2.09; C11 1.23 2.15 2.62; H12 1.19 3.23 2.86; H13 2.02 2.00 1.88; H14 1.49 1.60 3.54; C15 -0.99 -2.39 2.58; H16 -1.88 -2.30 1.95; H17 -1.18 -1.90 3.55; H18 -0.81 -3.46 2.76; N19 0.18 -1.79 1.89; C20 1.39 -2.05 2.71; H21 1.29 -1.61 3.72; H22 1.56 -3.13 2.81; H23 2.28 -1.61 2.22; Zr(s) -0.21 0.14 -1.53; Al(s) -0.63 2.56 0.20; Al(s) -2.72 0.57 0.04; Al(s) 2.44 -0.37 -0.35; Al(s) 0.38 -2.49 -0.10; Al(s) -4.66 -1.44 -0.09"}}, "notes": ["No barrier was sought between the gas and its adsorbed state."], "run_times": ["a search for a fragment's poses with the learned potential PET-MAD (107 atoms): 740 s on 16 vCPUs (AMD EPYC).", "a search for a step's saddles with the learned potential PET-MAD (107 atoms): 1,264 s on 16 vCPUs (Intel Xeon).", "rev-vdW-DF2 search for a saddle and its ends in our DFT code, with the learned potential PET-MAD choosing the steps (107 atoms): 922 s on 16 vCPUs (AMD EPYC).", "rev-vdW-DF2 relaxation of a slab in our DFT code (84 atoms): 34 s on 16 vCPUs (Intel Xeon).", "rev-vdW-DF2 single point on a slab in our DFT code, with a search for lower electronic states, 3 runs (84 to 107 atoms): 63 to 291 s each on 16 vCPUs (AMD EPYC, Intel Xeon).", "r²SCAN+rVV10 single point on a slab in our DFT code, with a search for lower electronic states, 2 runs (84 to 107 atoms): 99 to 133 s each on 16 vCPUs (AMD EPYC).", "optB88-vdW single point on a slab in our DFT code, with a search for lower electronic states, 2 runs (84 to 107 atoms): 56 to 98 s each on 16 vCPUs (AMD EPYC, Intel Xeon).", "RPBE single point on a slab in our DFT code, with a search for lower electronic states, 2 runs (84 to 107 atoms): 31 to 67 s each on 16 vCPUs (AMD EPYC, Intel Xeon).", "searches for saddles and their ends with a learned potential, and not DFT (107 atoms): 36 s on one shared H100.", "rev-vdW-DF2 force constants of an adsorbate by finite differences in our DFT code, 4 runs (107 atoms): 614 to 1,574 s each on 16 vCPUs (Intel Xeon)."]}